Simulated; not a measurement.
{"formula": "CoSnSe3", "space_group": "P2_1/m", "property": "relaxed structure and formation energy", "method": {"name": "r²SCAN+rVV10", "program": "dft", "known_error": "On layered crystals in our tests, it missed measured formation enthalpies by 0.08 eV per atom and volumes by 1.9% on average. Its competing phases and elements may have used any of our builds. Put on one zero, their energies agreed within 0.13 meV per atom in nine of ten, but about one magnetic run in fifty ended in another state."}, "notes": ["A learned potential took the relaxation's first steps, and DFT finished it. No distortion of lower symmetry was looked for, except any that an order of spins or orbitals brings, so the crystal may be unstable against one.", "The values with spin–orbit coupling rest on a further run, with no atom moved. All the others leave it out.", "The hull is built from a list of measured and predicted phases of these elements, in the same method. Most of those were relaxed by a learned potential and then loosely by DFT, which in a few left the potential's cell as it was.", "In our tests the cohesive energies of 22 transition metals missed by 0.4 eV per atom on average, and a compound carries its elements' errors in proportion.", "The states at the Fermi level are averaged over about 0.1 eV.", "A label such as Se1 counts that element's sites, in the structure's order.", "Our list of phases has no other structure of this formula, so none was compared."], "values": {"formation_energy_eV_per_atom": -0.319, "energy_above_hull_meV_per_atom": 90, "cohesive_energy_eV_per_atom": 3.63, "band_gap_eV": 0.0, "states_at_fermi_level_per_eV_per_atom": 0.32, "unenhanced_sommerfeld_coefficient_mJ_per_K2_per_mol_of_atoms": 0.76, "density_g_per_cm3": 6.4, "volume_Å3_per_atom": 21.52, "magnetic_order": "none", "formation_energy_with_spin_orbit_eV_per_atom": -0.317, "band_gap_with_spin_orbit_eV": 0.0, "states_at_fermi_level_with_spin_orbit_per_eV_per_atom": 0.33, "dimensions_of_bonding": 2, "is_polar": false, "nearest_neighbours_Å": {"Co–Se": 2.42, "Sn–Se": 2.63}, "neighbours": {"Co": "6 Se (2 at 2.42, 2 at 2.43 and 2 at 2.44 Å) [CoSe₆ octahedron, angles 82 to 99°]", "Sn": "6 Se (3 at 2.63, 1 at 2.98 and 2 at 3.04 Å)", "Se1": "2 Co at 2.42 Å and 1 Sn at 2.63 Å", "Se2": "1 Co at 2.43 Å and 2 Sn at 2.63 Å", "Se3": "3 Co (1 at 2.43 and 2 at 2.44 Å) and 3 Sn (1 at 2.98 and 2 at 3.04 Å)"}, "shortest_distances_of_other_pairs_Å": {"Co–Co": 3.67, "Sn–Sn": 3.67, "Co–Sn": 3.76}, "lowest_mixture_of_other_formulas": [{"formula": "CoSe2", "space_group": "Pnnm", "share_of_atoms": 0.6, "formation_energy_eV_per_atom": -0.363, "structure_is_from": "the Materials Project"}, {"formula": "SnSe", "space_group": "Pnma", "share_of_atoms": 0.4, "formation_energy_eV_per_atom": -0.478, "structure_is_from": "the Materials Project"}], "energy_above_that_mixture_meV_per_atom": 90}, "structure": {"cell": {"a": 6.55, "b": 3.674, "c": 8.944, "beta": 90.95}, "sites": [["Co", "2e", 0.0785, 0.25, 0.1691], ["Sn", "2e", 0.4196, 0.25, 0.7991], ["Se", "2e", 0.0487, 0.25, 0.6827], ["Se", "2e", 0.3692, 0.25, 0.3407], ["Se", "2e", 0.8004, 0.25, 0.9859]], "relaxed_in": "r²SCAN+rVV10", "before_relaxation": {"source": "a calculated one from the Alexandria database", "space_group": "P2_1/m", "cell": {"a": 6.68, "b": 3.724, "c": 9.151, "beta": 90.53}, "sites": [["Co", "2e", 0.0726, 0.25, 0.1675], ["Sn", "2e", 0.4226, 0.25, 0.8053], ["Se", "2e", 0.0531, 0.25, 0.6894], ["Se", "2e", 0.3635, 0.25, 0.3321], ["Se", "2e", 0.8092, 0.25, 0.9839]]}}, "notes_on_the_results": {"notes": ["Through its 6 Se, Co shares edges with 4 Co and 5 Sn, and corners with 3 Sn. Through its 6 Se, Sn shares edges with 5 Co and 4 Sn, and corners with 3 Co.", "The strongest bonds, judged by their lengths, form layers, and the shortest contact between those is Se–Se at 3.74 Å.", "The formation energy is relative to ferromagnetic fcc Co (lower in r²SCAN+rVV10 than its usual form), grey Sn and trigonal Se.", "No lower state came from starting with parallel or opposed spins."]}, "run_times": {"relaxation_and_ground_state": ["The learned potential PET-OMat, first guess at the structure, which DFT may not use (10 atoms): 10 s on 4 vCPUs (AMD EPYC).", "r²SCAN+rVV10 single point, 4 runs (10 atoms): from 13 s (144 k-points, light settings) to 16 s (160 k-points, light settings) on 4 vCPUs (Intel Xeon), summing to 58 s.", "r²SCAN+rVV10 single point, 15 runs (spin-polarised, light settings): from 7 s (10 atoms, 144 k-points) to 46 s (20 atoms, 72 k-points) on 16 vCPUs, summing to 5.3 min.", "r²SCAN+rVV10 relaxation, 4 runs (10 atoms): from 10 s (168 k-points, 9 steps) to 1.8 min (168 k-points, spin-polarised, 10 steps) on 16 vCPUs, summing to 4.0 min.", "r²SCAN+rVV10 single point with band energies (10 atoms, 216 k-points, bands at 284 k-points): 9 s on 16 vCPUs (AMD EPYC).", "r²SCAN+rVV10 single point with density of states (10 atoms, 96 k-points, 768-point k-mesh for the density of states): 23 s on 16 vCPUs (Intel Xeon).", "r²SCAN+rVV10+SOC single point with density of states (10 atoms, 96 k-points, 768-point k-mesh for the density of states): 50 s on 16 vCPUs (Intel Xeon).", "Together these used 2.9 vCPU-hours."]}}